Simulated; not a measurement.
{"formula": "C6H8CuN6O8", "space_group": "P2_1/c", "property": "relaxed structure and formation energy", "method": {"name": "r²SCAN+rVV10", "program": "dft", "known_error": "On molecular and organic crystals with hydrogen in our tests, none with a Hubbard U, it put 14 formation energies 0.1 eV per atom below their measured enthalpies, and made volumes 5% too small, on average. Its competing phases and elements may have used any of our builds. Put on one zero, their energies agreed within 0.13 meV per atom in nine of ten, but about one magnetic run in fifty ended in another state."}, "notes": ["The hull is built from a list of measured and predicted phases of these elements, in the same method. Most of those were relaxed by a learned potential and then loosely by DFT, which in a few left the potential's cell as it was.", "In our tests the cohesive energies of 22 transition metals missed by 0.4 eV per atom on average, and a compound carries its elements' errors in proportion.", "The formation energy leaves out zero-point energy, which matters with so much hydrogen, and in our tests those of compounds rich in N–H bonds lay 0.06 to 0.19 eV per atom below their measured enthalpies.", "The cohesive energy is relative to free atoms, and not to free molecules.", "An organic compound can lie far above the hull and still keep, since its bonds change only over high barriers.", "The groups are judged by their atoms' distances, and leave out bonds to metals.", "A label such as C1 counts that element's sites, in the structure's order.", "The formation energy is relative to fcc Cu, graphite, O₂ molecules, N₂ molecules and H₂ molecules.", "Our list of phases has no other structure of this formula, so none was compared.", "r²SCAN binds monovalent Cu in oxides too weakly against divalent Cu and the metal, by about 0.1 eV for each Cu atom in our test against measurement. So it makes Cu₂O unstable against CuO and Cu, though the real one is stable.", "Without a U, the gap in r²SCAN+rVV10 of a compound with moments on an open d shell can be several times too narrow.", "r²SCAN+rVV10 can choose the wrong magnetic order, or give one to a crystal that really has none."], "caution": "Some of these results are doubtful; see the notes after them.", "structure": {"cell": {"a": 6.84, "b": 12.2, "c": 6.786, "beta": 115.55}, "sites": [["Cu", "2a", 0, 0, 0], ["C", "4e", 0.1917, 0.1293, 0.7828], ["C", "4e", 0.2141, 0.5762, 0.2439], ["C", "4e", 0.3027, 0.0335, 0.7515], ["O", "4e", 0.0399, 0.1206, 0.8429], ["O", "4e", 0.088, 0.598, 0.3325], ["O", "4e", 0.3923, 0.0358, 0.2635], ["O", "4e", 0.4498, 0.6384, 0.8091], ["N", "4e", 0.2421, 0.2303, 0.7478], ["N", "4e", 0.2546, 0.6568, 0.1362], ["N", "4e", 0.4904, 0.0456, 0.7224], ["H", "4e", 0.1474, 0.2075, 0.2561], ["H", "4e", 0.1871, 0.7311, 0.1338], ["H", "4e", 0.3383, 0.6449, 0.0458], ["H", "4e", 0.3543, 0.2417, 0.6904]], "relaxed_in": "r²SCAN+rVV10", "before_relaxation": {"source": "a measured one from the Crystallography Open Database", "space_group": "P2_1/c", "cell": {"a": 6.922, "b": 12.297, "c": 6.922, "beta": 113.85}, "sites": [["Cu", "2a", 0, 0, 0], ["C", "4e", 0.1913, 0.1273, 0.7833], ["C", "4e", 0.2109, 0.5773, 0.2464], ["C", "4e", 0.3016, 0.0313, 0.7549], ["O", "4e", 0.0428, 0.1197, 0.8466], ["O", "4e", 0.0837, 0.5975, 0.3315], ["O", "4e", 0.3978, 0.0394, 0.2618], ["O", "4e", 0.4469, 0.6346, 0.799], ["N", "4e", 0.2406, 0.2261, 0.7432], ["N", "4e", 0.2528, 0.657, 0.1419], ["N", "4e", 0.4879, 0.0424, 0.7274], ["H", "4e", 0.167, 0.228, 0.252], ["H", "4e", 0.201, 0.718, 0.13], ["H", "4e", 0.329, 0.651, 0.067], ["H", "4e", 0.336, 0.238, 0.69]]}}, "values": {"formation_energy_eV_per_atom": -0.47, "energy_above_hull_meV_per_atom": 306, "cohesive_energy_eV_per_atom": 4.63, "band_gap_eV": 2.03, "gap_is_direct": false, "least_direct_gap_eV": 2.07, "density_g_per_cm3": 2.31, "volume_Å3_per_atom": 8.81, "magnetic_order": "ferromagnetic", "kind_of_order_is_decided_in_this_method": false, "net_moment_μB_per_formula_unit": 1.0, "covalent_groups_of_non_metals_per_formula_unit": {"C3H4N3O4": 2}, "dimensions_of_bonding": 0, "is_polar": false, "nearest_neighbours_Å": {"N–H": 1.01, "O–N": 1.25, "C–O": 1.27, "C–N": 1.32, "Cu–O": 1.9}, "neighbours": {"Cu": "6 O (2 at 1.90, 2 at 1.92 and 2 at 2.54 Å)", "C1 and C2": "1 O at 1.27 Å, 1 N at 1.32 to 1.33 Å and 1 C at 1.46 Å", "C3": "1 N at 1.39 Å and 2 C at 1.46 Å", "O1 and O2": "1 C at 1.27 Å and 1 Cu at 1.90 to 1.92 Å (C–O–Cu 125 to 127°)", "O3": "1 N at 1.25 Å and 1 Cu at 2.54 Å (N–O–Cu 111°)", "O4": "1 N at 1.25 Å", "N1 and N2": "2 H at 1.01 Å (119 to 122° apart) and 1 C at 1.32 to 1.33 Å", "N3": "2 O at 1.25 Å (119° apart) and 1 C at 1.39 Å", "H1 and H4": "1 N at 1.01 Å, facing 1 O at 1.84 to 1.98 Å (N–H···O 125 to 161°)", "H2": "1 N at 1.01 Å, facing 1 O at 2.31 Å (N–H···O 111°)", "H3": "1 N at 1.01 Å, facing 1 O at 2.05 Å (N–H···O 167°)"}, "shortest_distances_of_other_pairs_Å": {"Cu–C": 2.84}, "lowest_mixture_of_other_formulas": [{"formula": "C3H3O3N3", "space_group": "C2/c", "share_of_atoms": 0.644, "formation_energy_eV_per_atom": -0.711, "structure_is_from": "the Materials Project"}, {"formula": "NH4HCO3", "space_group": "Pccn", "share_of_atoms": 0.23, "formation_energy_eV_per_atom": -0.965, "structure_is_from": "the Materials Project"}, {"formula": "CO2", "space_group": "Pa-3", "share_of_atoms": 0.069, "formation_energy_eV_per_atom": -1.384, "structure_is_from": "the Materials Project"}, {"formula": "Cu", "share_of_atoms": 0.035}, {"formula": "N2", "space_group": "P4_2/mnm", "share_of_atoms": 0.023, "formation_energy_eV_per_atom": -0.047, "structure_is_from": "the Materials Project"}], "energy_above_that_mixture_meV_per_atom": 306}, "measured": ["Measured at 293 K: a = 6.922 Å, b = 12.297 Å, c = 6.922 Å and β = 113.85° (Acta Crystallographica C, 1995; COD 2004032). The relaxed volume is 5.2% smaller. In the measured cell, the relaxed fractional coordinates put every atom but H within 0.08 Å of its measured place, and every H within 0.30 Å. A measured place of H is often rough, above all where it was found with X-rays, which hardly see H and put it too near the atom that it is bonded to.", "Measured: volume 9.29 Å³/atom (293 K, diffraction)."], "notes_on_the_results": {"notes": ["DFT reaches this structure both by itself and after a learned potential has taken the relaxation's first steps. No distortion of lower symmetry was looked for, except any that an order of spins or orbitals brings, so the crystal may be unstable against one.", "The lowest orders that were compared lie within 1 meV per magnetic atom of each other, so in this method the crystal would order only below about 10 K, if at all, unless other pairs of spins couple more strongly.", "Its volume ends 5% smaller than in the measured structure from which it began. The calculation leaves out thermal and zero-point expansion.", "The strongest bonds, judged by their lengths, form separate CuC₆O₈N₆H₈ groups, and the shortest contact between those is O–H at 1.98 Å. Between atoms other than H it is Cu–O at 2.54 Å.", "The relaxed crystal is itself among the listed phases, and the Materials Project or the COD lists a sample in its space group.", "The magnetic order is undecided, since the lowest states are too close to rank with confidence.", "The band gap runs from the top of the valence bands at a point near k = (0.33, 0, 0.17) in the majority spin to the bottom of the conduction bands at a point near k = (0.17, 0.06, −0.22) in the other. The least direct gap within one spin lies at a point near k = (0.37, 0, −0.17). Here k is in the reciprocal axes of the conventional cell."]}, "run_times": {"relaxation_and_ground_state": ["The learned potential PET-MAD, first guess at the structure, which DFT may not use (58 atoms): 25 s on 4 vCPUs (AMD EPYC).", "r²SCAN+rVV10 single point, 15 runs: from 4 s (58 atoms, 20 k-points, light settings) to 53 s (116 atoms, 9 k-points, spin-polarised, light settings) on 16 vCPUs, summing to 5.4 min.", "r²SCAN+rVV10 relaxation, 5 runs (58 atoms, spin-polarised): from 11 s (16 k-points, 2 steps) to 99 s (18 k-points, 13 steps) on 16 vCPUs, summing to 5.2 min.", "r²SCAN+rVV10 single point with band energies, 2 runs (58 atoms, 90 k-points, spin-polarised): 1.9 min (bands at 76 k-points) and 2.0 min (bands at 68 k-points) on 16 vCPUs (Intel Xeon).", "Together these used 3.9 vCPU-hours."]}}